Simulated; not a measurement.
{"formula": "BiGa2OF7", "space_group": "Imm2", "property": "Seebeck coefficient against doping and temperature", "of": {"carriers": "holes"}, "method": {"name": "Boltzmann equation at a constant relaxation time, on HSE06's bands with spin–orbit coupling, as our own script fitted them to its levels and r²SCAN's", "program": "The DFT code and BoltzTraP2 26.3.1", "known_error": "In our only tests with gaps over 1 eV in r²SCAN, on three oxides and TiCoSb, whose gaps reach 2.2 eV, it fell short of all 14 measured coefficients, typically by a third."}, "notes": ["BoltzTraP2 interpolated the bands from 521 k-points that symmetry leaves distinct, and misses further points near the edges by about 1 meV.", "Each mass is that of one parabolic band with as many holes and the same conductivity or Seebeck coefficient.", "The values without an axis are for grains of all orientations side by side.", "While one sign of carrier conducts, the coefficient depends on how the relaxation time changes with energy, and not on its length. The second set of values has scattering in proportion to the density of states, which in doped crystals missed measurements by more, nearly always falling short, and sometimes had the wrong sign.", "Doping only moves the Fermi level in the static crystal's bands, which is crude at 10²¹ per cm³. Phonon drag and polarons are left out, and whether the crystal can be so doped or so heated isn't calculated.", "The remaining notes are on the crystal's structure and ground state.", "With spin–orbit coupling a gap in r²SCAN is usually too narrow, so it needn't be nearer the real one than the gap without."], "caution": "Some of these results are doubtful; see the notes after them.", "structure": {"cell": {"a": 5.9, "b": 7.218, "c": 7.317}, "sites": [["Bi", "2a", 0, 0, 0], ["Ga", "4c", 0.2466, 0, 0.4572], ["O", "2a", 0, 0, 0.2912], ["F", "2a", 0, 0, 0.6398], ["F", "2b", 0, 0.5, 0.1263], ["F", "2b", 0, 0.5, 0.7893], ["F", "8e", 0.2498, 0.2396, 0.9799]], "relaxed_in": "r²SCAN", "starting_structure": "a calculated one, made by putting other elements into a structure from the Materials Project or the Crystallography Open Database and relaxing it with the learned potential PET-OMat"}, "values": {"net_doping_per_cm3": [1e+18, 1e+19, 1e+20, 1e+21], "seebeck_coefficient_microvolt_per_K": {"300 K": [734, 536, 337, 143], "600 K": [786, 588, 390, 190], "900 K": [809, 610, 412, 211]}, "seebeck_coefficient_with_scattering_by_density_of_states_microvolt_per_K": {"300 K": [717, 518, 322, 138], "600 K": [799, 601, 403, 210], "900 K": [835, 637, 438, 241]}, "seebeck_coefficient_by_axis_microvolt_per_K": {"a": {"300 K": [740, 542, 344, 149], "600 K": [797, 598, 400, 201], "900 K": [826, 627, 429, 229]}, "b": {"300 K": [733, 535, 337, 142], "600 K": [785, 587, 388, 188], "900 K": [808, 610, 411, 210]}, "c": {"300 K": [733, 535, 337, 142], "600 K": [785, 587, 388, 188], "900 K": [806, 608, 409, 208]}}, "conductivity_over_relaxation_time_1e18_per_ohm_m_s": {"300 K": [0.015, 0.15, 1.5, 15], "600 K": [0.014, 0.14, 1.4, 14], "900 K": [0.013, 0.13, 1.3, 13]}, "conductivity_over_relaxation_time_by_axis_1e18_per_ohm_m_s": {"a": {"300 K": [0.0046, 0.046, 0.46, 4.6], "600 K": [0.0046, 0.046, 0.46, 4.5], "900 K": [0.0045, 0.045, 0.45, 4.5]}, "b": {"300 K": [0.0079, 0.079, 0.78, 7.6], "600 K": [0.0072, 0.072, 0.72, 7.0], "900 K": [0.0067, 0.067, 0.67, 6.5]}, "c": {"300 K": [0.034, 0.34, 3.4, 33], "600 K": [0.031, 0.31, 3.1, 30], "900 K": [0.029, 0.29, 2.9, 28]}}, "fermi_level_below_the_valence_band_top_eV": {"300 K": [-0.16, -0.1, -0.04, 0.04], "600 K": [-0.37, -0.25, -0.13, 0.01], "900 K": [-0.59, -0.41, -0.23, -0.03]}, "conductivity_mass_in_electron_masses": {"300 K": [1.8, 1.8, 1.8, 1.9], "600 K": [2.0, 2.0, 2.0, 2.0], "900 K": [2.1, 2.1, 2.1, 2.2]}, "seebeck_mass_in_electron_masses": {"300 K": [6.4, 6.4, 6.4, 5.7], "600 K": [4.8, 4.8, 4.8, 4.4], "900 K": [3.8, 3.8, 3.8, 3.5]}, "highest_power_factor_over_relaxation_time_1e10_W_per_m_K2_s": {"300 K": 32, "600 K": 50, "900 K": 57}, "doping_at_that_power_factor_per_cm3": {"300 K": 7e+20, "600 K": 1e+21, "900 K": 1e+21}, "seebeck_coefficient_at_that_power_factor_microvolt_per_K": {"300 K": 168, "600 K": 190, "900 K": 211}, "gap_of_these_bands_eV": 5.26}, "ground_state": {"method": "r²SCAN", "program": "dft", "energy_above_hull_meV_per_atom": 66, "magnetic_order": "none"}, "notes_on_the_results": {"notes": ["The bands are r²SCAN's, corrected by a fit to HSE06's own levels at 44 k-points. Near the edges the fit misses a point that is left out of it by about 4 meV, on average.", "The bands have a gap of 5.26 eV, against a gap of 4.38 eV in r²SCAN with spin–orbit coupling.", "Within 0.3 eV of their top, the valence bands have maxima at the zone-boundary point k = (0.5, 0, 0.5) (one valley). Here k is in the reciprocal axes of the conventional cell. Valleys with a barrier of under 15 meV between them count as one.", "The highest power factor is sought among the dopings of 10¹⁷ to 10²¹ per cm³ that give the coefficient the carriers' own sign, and leave the Fermi level within 0.5 eV of the gap. At 600 and 900 K it is still rising at one of those limits.", "The remaining notes are on the crystal's structure and ground state.", "Without spin–orbit coupling, a wide gap in r²SCAN of an oxide of Bi is typically within about 10% of the measured edge of absorption."]}, "run_times": {"this_property": ["r²SCAN+SOC single point with band energies, 8 runs (11 atoms, 4×4×4 k-mesh): from 7 s (bands at 19 k-points) to 33 s (bands at 113 k-points) on 16 vCPUs, summing to 2.3 min.", "Gaussian-process model of a hybrid's correction to the bands, 3 runs: 2 to 3 s each on 4 vCPUs (AMD EPYC), summing to 7 s.", "HSE06+SOC single point with band energies, 2 runs (11 atoms, 3×3×3 k-mesh, light settings): 53 s (bands at 16 k-points) and 72 s (bands at 20 k-points) on 16 vCPUs (AMD EPYC).", "BoltzTraP2, band interpolation and Boltzmann transport (11 atoms, 6 bands, 521 irreducible k-points): 6 s on 4 vCPUs (AMD EPYC).", "BoltzTraP2, band interpolation and search for valleys (11 atoms, 6 bands, 521 irreducible k-points): 3 s on 4 vCPUs (AMD EPYC).", "Together these used 72 vCPU-minutes."]}}